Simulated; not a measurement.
{"material": "BaHf₀.₂₅Ti₀.₇₅O₃/BaSnO₃ on PbZr₀.₅Hf₀.₅O₃(001)", "family": "junctions of perovskite oxides", "design": {"substrate": "PbZr0.5Hf0.5O3", "face": "001", "first": "BaHf0.25Ti0.75O3", "second": "BaSnO3"}, "junction": "BaHf₀.₂₅Ti₀.₇₅O₃/BaSnO₃ on PbZr₀.₅Hf₀.₅O₃(001)", "structure": "perovskite", "substrate": "PbZr₀.₅Hf₀.₅O₃", "face": "(001)", "method": {"program": "dft", "version": "0.2.0 for most permittivities and relaxations of superlattices", "settings": "PAW at 520 eV. Each layer is relaxed in r²SCAN as a strained bulk crystal. Its band edges are those of a dielectric-dependent hybrid, which is PBE0 with its share of exact exchange set once to the inverse of the layer's electronic permittivity in r²SCAN. r²SCAN adds the shifts from a finer k-mesh and from spin–orbit coupling. The potentials at the atoms of an r²SCAN superlattice line up the two layers, whose middles are held while the interfaces relax, and the barriers are the mean of its two interfaces'."}, "check_against_measurements": {"summary": "The barrier for holes was compared with five measured junctions (Schafranek et al., 2011; Treske et al., 2015; Baniecki et al., 2017; Kim et al., 2019; Hoffmann et al., 2026), which are too few for a verdict. Two of the five are photoemission values that their authors think 0.3 and 0.4 eV too small, and two more junctions were left out since laboratories disagree. Its mean error was 0.58 eV in a value, more than the measured values' mean size of 0.34 eV, and 0.43 eV in a change between two junctions, which beats predicting no change (0.73 eV) only through one of the five. Two barriers calculated as 1.1 eV were measured as 0.16 and 0.30 eV, and one calculated as −0.54 eV as 0.15 eV. HSE06, which hadn't been chosen beforehand, did better on the same five, with 0.37 eV in a value and 0.16 eV in a change. The barrier for electrons did worse than predicting no change, with a mean error of 1.2 eV on six junctions, whose values were derived from valence offsets and gaps, or from tunnelling fits that their authors call underestimates (Kim et al., 2017 and 2019; Cho et al., 2021). Alloys and the gaps are unchecked.", "properties": {"barrier for holes": {"bar": "missed, with too few cases, an error in a change of 0.43 eV, against a bar of 0.35 and 0.73 for predicting no change, and an error in a value of 0.58 eV, against a bar of 0.17", "least_change_taken_as_resolved": "0.75 eV"}}, "failed": {"barrier for electrons": "an error in a change of 0.83 eV, against a bar of 0.13 and 0.27 for predicting no change"}}, "warnings": "An alloy is one small ordered cell, the interfaces are undoped, and the atoms don't vibrate. Whether a layer could be grown, or would relax its strain, separate or take another structure, is untested. Each bulk layer keeps a centre of inversion, so a ferroelectric is calculated unpolarised. The superlattice's free planes can polarise. In five junctions with a titanate, barring their moves in the plane changed the r²SCAN line-up by up to 0.05 eV. Relaxed in the DFT code's r²SCAN, eleven alloys' lattice constants lay from 0.1% below to 0.8% above the interpolated ones, so an alloy's strains can be out by that much. Two B cations in equal amounts are in rock-salt order, whose gap may be far from a random alloy's. The layers share an AO plane at one interface and a BO₂ plane at the other, and the barriers are the mean of the two. Those planes leave no charge even where the cations' valences differ, so any electron gas is left out.", "definitions": "The barrier for electrons is the second layer's conduction edge less the first's, and that for holes is the first's valence edge less the second's. Of the four methods, the last is the result, and the only one that the check against measurements speaks of. The substrate only sets the lattice in the plane. Strain is positive under tension, against a lattice that in an alloy is interpolated linearly between calculated ones.", "barriers_from_the_first_layer_into_the_second_eV": {"r²SCAN": {"electrons": -0.767, "holes": 0.257}, "HSE06": {"electrons": -1.013, "holes": 0.377}, "dielectric-dependent hybrid": {"electrons": -0.885, "holes": 0.657}, "that hybrid with spin–orbit coupling": {"electrons": -0.877, "holes": 0.656}}, "calculated_alignment": "staggered (type II)", "layers": [{"material": "BaHf₀.₂₅Ti₀.₇₅O₃", "is_an_ordered_model_of_an_alloy": true, "strains_along_the_cell_vectors_in_the_plane_percent": [2.05, 2.05], "principal_strains_in_the_plane_percent": [2.05, 2.05], "strain_along_the_growth_percent": -1.26, "mean_bonds_A": {"Hf–O": 2.098, "Ti–O": 2.019}, "mean_B_O_B_angles_degrees": {"in the plane": 180.0, "across the plane": 180.0}, "electronic_permittivity_r2scan": 5.54, "share_of_exact_exchange": 0.181, "orbitals_of_the_edges_r2scan": {"valence": {"O 2p": 0.998}, "conduction": {"Ti 3d": 0.996}}, "gap_eV": {"r²SCAN": 2.11, "HSE06": 3.186, "dielectric-dependent hybrid": 3.305, "that hybrid with spin–orbit coupling": 3.301}, "structure_before_relaxing_A": {"symbols": ["O", "O", "O", "O", "O", "O", "O", "O", "O", "O", "O", "O", "Hf", "Ti", "Ti", "Ti", "Ba", "Ba", "Ba", "Ba"], "cell": [[5.83, 0.0, 0.0], [0.0, 5.83, 0.0], [0.0, 0.0, 7.982313]], "positions": [[1.31175, 1.60325, -0.199543], [4.22675, 1.31175, 0.199543], [1.60325, 4.51825, -0.199543], [4.51825, 4.22675, 0.199543], [0.291522, 0.0, 1.995578], [2.623478, 2.915, 1.995578], [1.31175, 1.60325, 4.1907], [4.22675, 1.31175, 3.791614], [1.60325, 4.51825, 4.1907], [4.51825, 4.22675, 3.791614], [-0.291522, 0.0, 5.986735], [3.206522, 2.915, 5.986735], [0.0, 0.0, 0.0], [2.915, 2.915, 0.0], [0.0, 0.0, 3.991157], [2.915, 2.915, 3.991157], [2.915, 0.0, 1.995578], [0.0, 2.915, 1.995578], [2.915, 0.0, 5.986735], [0.0, 2.915, 5.986735]]}, "structure_after_relaxing_A": {"symbols": ["O", "O", "O", "O", "O", "O", "O", "O", "O", "O", "O", "O", "Hf", "Ti", "Ti", "Ti", "Ba", "Ba", "Ba", "Ba"], "cell": [[5.83, 0.0, 0.0], [0.0, 5.83, 0.0], [7e-06, -2.5e-05, 7.97846]], "positions": [[1.495322, 1.495271, 7.978435], [4.334693, 1.495319, 3.3e-05], [1.495313, 4.334656, 7.978426], [4.334685, 4.334704, 2.5e-05], [4.1e-05, -6e-06, 2.065752], [2.914967, 2.915003, 2.014513], [1.460148, 1.460119, 3.989252], [4.36992, 1.460064, 3.989197], [1.460087, 4.369911, 3.989263], [4.369859, 4.369856, 3.989208], [5.829966, -1.9e-05, 5.912708], [2.91504, 2.914972, 5.963947], [-0.0, 0.0, -0.0], [2.915, 2.915, -0.0], [3e-06, -1.3e-05, 3.98923], [2.915003, 2.914987, 3.98923], [2.914998, -1.6e-05, 2.035936], [7e-06, 2.914992, 2.035942], [2.915008, -9e-06, 5.942524], [-1e-06, 2.914983, 5.942518]]}}, {"material": "BaSnO₃", "is_an_ordered_model_of_an_alloy": false, "strains_along_the_cell_vectors_in_the_plane_percent": [-0.21, -0.21], "principal_strains_in_the_plane_percent": [-0.21, -0.21], "strain_along_the_growth_percent": 0.14, "mean_bonds_A": {"Sn–O": 2.064}, "mean_B_O_B_angles_degrees": {"in the plane": 180.0, "across the plane": 180.0}, "electronic_permittivity_r2scan": 4.34, "share_of_exact_exchange": 0.231, "orbitals_of_the_edges_r2scan": {"valence": {"O 2p": 1.0}, "conduction": {"O 2s": 0.265, "Sn 5s": 0.684, "Ba 5s": 0.007, "Ba 6s": 0.045}}, "gap_eV": {"r²SCAN": 1.601, "HSE06": 2.551, "dielectric-dependent hybrid": 3.077, "that hybrid with spin–orbit coupling": 3.079}, "structure_before_relaxing_A": {"symbols": ["O", "O", "O", "O", "O", "O", "O", "O", "O", "O", "O", "O", "Sn", "Sn", "Sn", "Sn", "Ba", "Ba", "Ba", "Ba"], "cell": [[5.83, 0.0, 0.0], [0.0, 5.83, 0.0], [0.0, 0.0, 8.272199]], "positions": [[1.31175, 1.60325, -0.206801], [4.22675, 1.31175, 0.206801], [1.60325, 4.51825, -0.206801], [4.51825, 4.22675, 0.206801], [0.291506, 0.0, 2.06805], [2.623494, 2.915, 2.06805], [1.31175, 1.60325, 4.342901], [4.22675, 1.31175, 3.929299], [1.60325, 4.51825, 4.342901], [4.51825, 4.22675, 3.929299], [-0.291506, 0.0, 6.204149], [3.206506, 2.915, 6.204149], [0.0, 0.0, 0.0], [2.915, 2.915, 0.0], [0.0, 0.0, 4.1361], [2.915, 2.915, 4.1361], [2.915, 0.0, 2.06805], [0.0, 2.915, 2.06805], [2.915, 0.0, 6.204149], [0.0, 2.915, 6.204149]]}, "structure_after_relaxing_A": {"symbols": ["O", "O", "O", "O", "O", "O", "O", "O", "O", "O", "O", "O", "Sn", "Sn", "Sn", "Sn", "Ba", "Ba", "Ba", "Ba"], "cell": [[5.83, 0.0, 0.0], [0.0, 5.83, 0.0], [0.0, 0.0, 8.273262]], "positions": [[1.457284, 1.457716, 8.273227], [4.372284, 1.457284, 3.6e-05], [1.457716, 4.372716, 8.273227], [4.372716, 4.372284, 3.6e-05], [0.000304, 0.000199, 2.068316], [2.914696, 2.915199, 2.068316], [1.457284, 1.457716, 4.136667], [4.372284, 1.457284, 4.136595], [1.457716, 4.372716, 4.136667], [4.372716, 4.372284, 4.136595], [5.829696, -0.000199, 6.204947], [2.915304, 2.914801, 6.204947], [0.0, 0.0, 0.0], [2.915, 2.915, 0.0], [0.0, -0.0, 4.136631], [2.915, 2.915, 4.136631], [2.915199, 0.000148, 2.068316], [-0.000199, 2.915148, 2.068316], [2.914801, -0.000148, 6.204947], [0.000199, 2.914852, 6.204947]]}}], "superlattice": {"thicknesses_A": {"BaHf₀.₂₅Ti₀.₇₅O₃": 21.9, "BaSnO₃": 26.9}, "atoms_held": [1, 3, 6, 8, 11, 14, 17, 20, 23, 26, 29, 31, 34, 36, 39, 42, 45, 48, 51, 53, 56, 59, 63, 66, 70, 73, 76, 79, 82, 85, 89, 92, 95, 98, 102, 105, 108, 111, 115, 118], "structure_before_relaxing_A": {"symbols": ["O", "O", "O", "O", "O", "O", "O", "O", "O", "O", "O", "O", "O", "O", "O", "O", "O", "O", "O", "O", "O", "O", "O", "O", "O", "O", "O", "O", "O", "O", "O", "O", "O", "Hf", "Hf", "Hf", "Ti", "Ti", "Ti", "Ti", "Ti", "Ti", "Ti", "Ti", "Ba", "Ba", "Ba", "Ba", "Ba", "Ba", "Ba", "Ba", "Ba", "Ba", "Ba", "O", "O", "O", "O", "O", "O", "O", "O", "O", "O", "O", "O", "O", "O", "O", "O", "O", "O", "O", "O", "O", "O", "O", "O", "O", "O", "O", "O", "O", "O", "O", "O", "O", "O", "O", "O", "O", "O", "O", "Sn", "Sn", "Sn", "Sn", "Sn", "Sn", "Sn", "Sn", "Sn", "Sn", "Sn", "Sn", "Sn", "Ba", "Ba", "Ba", "Ba", "Ba", "Ba", "Ba", "Ba", "Ba", "Ba", "Ba", "Ba", "Ba"], "cell": [[5.83, 0.0, 0.0], [0.0, 5.83, 0.0], [1.9e-05, -6.9e-05, 48.828866]], "positions": [[1.495334, 1.495227, 48.828842], [1.495322, 1.495271, 7.978435], [1.495329, 1.495246, 15.956895], [4.3347, 1.495294, 7.978493], [4.334707, 1.495269, 15.956953], [1.495325, 4.334612, 48.828833], [1.495313, 4.334656, 7.978426], [1.49532, 4.334631, 15.956886], [4.334692, 4.334679, 7.978485], [4.334699, 4.334654, 15.956945], [4.1e-05, 5.829994, 2.065752], [4.8e-05, 5.829969, 10.044212], [5.5e-05, 5.829944, 18.022672], [2.914967, 2.915003, 2.014513], [2.914974, 2.914978, 9.992973], [2.914981, 2.914953, 17.971433], [1.460148, 1.460119, 3.989252], [1.460155, 1.460094, 11.967712], [1.460162, 1.460069, 19.946172], [4.36992, 1.460064, 3.989197], [4.369927, 1.460039, 11.967657], [4.369934, 1.460014, 19.946117], [1.460087, 4.369911, 3.989263], [1.460094, 4.369886, 11.967723], [1.460101, 4.369861, 19.946183], [4.369859, 4.369856, 3.989208], [4.369866, 4.369831, 11.967668], [4.369873, 4.369806, 19.946128], [5.829966, 5.829981, 5.912708], [5.829973, 5.829956, 13.891168], [2.91504, 2.914972, 5.963947], [2.915047, 2.914947, 13.942407], [2.915054, 2.914922, 21.920867], [0.0, 0.0, 0.0], [7e-06, 5.829975, 7.97846], [1.4e-05, 5.82995, 15.95692], [2.915007, 2.914975, 7.97846], [2.915014, 2.91495, 15.95692], [3e-06, 5.829987, 3.98923], [1e-05, 5.829962, 11.96769], [1.7e-05, 5.829937, 19.94615], [2.915003, 2.914987, 3.98923], [2.91501, 2.914962, 11.96769], [2.915017, 2.914937, 19.94615], [2.914998, 5.829984, 2.035936], [2.915005, 5.829959, 10.014396], [2.915012, 5.829934, 17.992856], [7e-06, 2.914992, 2.035942], [1.4e-05, 2.914967, 10.014402], [2.1e-05, 2.914942, 17.992862], [2.915008, 5.829991, 5.942524], [2.915015, 5.829966, 13.920984], [5.829999, 2.914983, 5.942518], [6e-06, 2.914958, 13.920978], [1.3e-05, 2.914933, 21.899438], [1.457303, 1.457647, 24.009045], [1.457303, 1.457647, 32.282307], [1.457303, 1.457647, 40.555569], [4.372303, 1.457215, 24.009116], [4.372303, 1.457215, 32.282378], [4.372303, 1.457215, 40.55564], [4.372284, 1.457284, 3.6e-05], [1.457735, 4.372647, 24.009045], [1.457735, 4.372647, 32.282307], [1.457735, 4.372647, 40.555569], [4.372735, 4.372215, 24.009116], [4.372735, 4.372215, 32.282378], [4.372735, 4.372215, 40.55564], [4.372716, 4.372284, 3.6e-05], [0.000323, 0.00013, 26.077396], [0.000323, 0.00013, 34.350658], [0.000323, 0.00013, 42.62392], [2.914715, 2.91513, 26.077396], [2.914715, 2.91513, 34.350658], [2.914715, 2.91513, 42.62392], [1.457303, 1.457647, 28.145747], [1.457303, 1.457647, 36.419009], [1.457303, 1.457647, 44.692271], [4.372303, 1.457215, 28.145675], [4.372303, 1.457215, 36.418937], [4.372303, 1.457215, 44.692199], [1.457735, 4.372647, 28.145747], [1.457735, 4.372647, 36.419009], [1.457735, 4.372647, 44.692271], [4.372735, 4.372215, 28.145675], [4.372735, 4.372215, 36.418937], [4.372735, 4.372215, 44.692199], [5.829715, 5.829732, 21.940765], [5.829715, 5.829732, 30.214027], [5.829715, 5.829732, 38.487289], [5.829715, 5.829732, 46.760551], [2.915323, 2.914732, 30.214027], [2.915323, 2.914732, 38.487289], [2.915323, 2.914732, 46.760551], [1.9e-05, 5.829931, 24.00908], [1.9e-05, 5.829931, 32.282342], [1.9e-05, 5.829931, 40.555604], [2.915019, 2.914931, 24.00908], [2.915019, 2.914931, 32.282342], [2.915019, 2.914931, 40.555604], [2.915, 2.915, -0.0], [1.9e-05, 5.829931, 28.145711], [1.9e-05, 5.829931, 36.418973], [1.9e-05, 5.829931, 44.692235], [2.915019, 2.914931, 28.145711], [2.915019, 2.914931, 36.418973], [2.915019, 2.914931, 44.692235], [2.915218, 7.9e-05, 26.077396], [2.915218, 7.9e-05, 34.350658], [2.915218, 7.9e-05, 42.62392], [5.82982, 2.915079, 26.077396], [5.82982, 2.915079, 34.350658], [5.82982, 2.915079, 42.62392], [2.91482, 5.829783, 21.940765], [2.91482, 5.829783, 30.214027], [2.91482, 5.829783, 38.487289], [2.91482, 5.829783, 46.760551], [0.000218, 2.914783, 30.214027], [0.000218, 2.914783, 38.487289], [0.000218, 2.914783, 46.760551]]}, "structure_after_relaxing_A": {"symbols": ["O", "O", "O", "O", "O", "O", "O", "O", "O", "O", "O", "O", "O", "O", "O", "O", "O", "O", "O", "O", "O", "O", "O", "O", "O", "O", "O", "O", "O", "O", "O", "O", "O", "Hf", "Hf", "Hf", "Ti", "Ti", "Ti", "Ti", "Ti", "Ti", "Ti", "Ti", "Ba", "Ba", "Ba", "Ba", "Ba", "Ba", "Ba", "Ba", "Ba", "Ba", "Ba", "O", "O", "O", "O", "O", "O", "O", "O", "O", "O", "O", "O", "O", "O", "O", "O", "O", "O", "O", "O", "O", "O", "O", "O", "O", "O", "O", "O", "O", "O", "O", "O", "O", "O", "O", "O", "O", "O", "O", "Sn", "Sn", "Sn", "Sn", "Sn", "Sn", "Sn", "Sn", "Sn", "Sn", "Sn", "Sn", "Sn", "Ba", "Ba", "Ba", "Ba", "Ba", "Ba", "Ba", "Ba", "Ba", "Ba", "Ba", "Ba", "Ba"], "cell": [[5.83, 0.0, 0.0], [0.0, 5.83, 0.0], [1.9e-05, -6.9e-05, 48.828866]], "positions": [[1.462209, 1.464249, 48.801168], [1.495322, 1.495271, 7.978435], [1.505526, 1.501481, 15.958935], [4.3347, 1.495294, 7.978493], [4.346208, 1.48781, 15.962884], [1.4622, 4.36559, 48.80116], [1.495313, 4.334656, 7.978426], [1.505517, 4.328396, 15.958926], [4.334692, 4.334679, 7.978485], [4.3462, 4.342113, 15.962876], [0.049143, 5.829994, 2.060381], [4.8e-05, 5.829969, 10.044212], [0.05126, 5.829944, 18.034731], [2.959535, 2.915003, 2.071386], [2.914974, 2.914978, 9.992973], [2.941896, 2.914953, 17.963901], [1.530934, 1.517428, 4.008037], [1.460155, 1.460094, 11.967712], [1.534036, 1.51739, 19.954783], [4.44084, 1.401668, 4.003135], [4.369927, 1.460039, 11.967657], [4.444742, 1.401043, 19.956381], [1.530873, 4.312602, 4.008048], [1.460094, 4.369886, 11.967723], [1.533975, 4.31254, 19.954794], [4.440779, 4.428252, 4.003146], [4.369866, 4.369831, 11.967668], [4.444681, 4.428777, 19.956393], [5.879811, 5.829981, 5.921342], [5.829973, 5.829956, 13.891168], [2.946863, 2.914972, 5.990468], [2.915047, 2.914947, 13.942407], [2.954999, 2.914922, 21.906764], [-0.003508, 0.0, -0.030153], [7e-06, 5.829975, 7.97846], [-0.026956, 5.82995, 15.967264], [2.915007, 2.914975, 7.97846], [2.880498, 2.91495, 15.9619], [-0.186745, 5.829987, 3.991693], [1e-05, 5.829962, 11.96769], [-0.184972, 5.829937, 19.973615], [2.735778, 2.914987, 4.014844], [2.91501, 2.914962, 11.96769], [2.733221, 2.914937, 19.944016], [2.865064, 5.829984, 2.0463], [2.915005, 5.829959, 10.014396], [2.868625, 5.829934, 17.979297], [-0.042842, 2.914992, 2.046267], [1.4e-05, 2.914967, 10.014402], [-0.057782, 2.914942, 17.979904], [2.873092, 5.829991, 5.976637], [2.915015, 5.829966, 13.920984], [5.785106, 2.914983, 5.975742], [6e-06, 2.914958, 13.920978], [-0.041654, 2.914933, 21.937209], [1.456591, 1.45973, 23.995656], [1.457303, 1.457647, 32.282307], [1.457725, 1.457565, 40.546498], [4.371857, 1.455053, 23.993992], [4.372303, 1.457215, 32.282378], [4.372904, 1.457115, 40.546967], [4.367229, 1.460228, -0.026463], [1.457023, 4.370564, 23.995656], [1.457735, 4.372647, 32.282307], [1.458157, 4.372729, 40.546498], [4.372289, 4.374377, 23.993992], [4.372735, 4.372215, 32.282378], [4.373336, 4.372315, 40.546967], [4.367661, 4.36934, -0.026463], [0.001217, 0.00013, 26.066839], [0.000323, 0.00013, 34.350658], [0.001391, 0.00013, 42.605255], [2.91757, 2.91513, 26.064255], [2.914715, 2.91513, 34.350658], [2.915579, 2.91513, 42.606377], [1.457775, 1.45774, 28.137735], [1.457303, 1.457647, 36.419009], [1.458986, 1.458253, 44.668915], [4.372855, 1.456999, 28.138266], [4.372303, 1.457215, 36.418937], [4.373125, 1.457476, 44.668312], [1.458207, 4.372554, 28.137735], [1.457735, 4.372647, 36.419009], [1.459418, 4.372041, 44.668915], [4.373287, 4.372431, 28.138266], [4.372735, 4.372215, 36.418937], [4.373557, 4.371954, 44.668312], [5.872619, 5.829732, 21.917655], [5.830471, 5.829732, 30.210353], [5.829715, 5.829732, 38.487289], [5.832782, 5.829732, 46.7188], [2.915231, 2.914732, 30.209791], [2.915323, 2.914732, 38.487289], [2.918321, 2.914732, 46.727391], [-0.001535, 5.829931, 23.996318], [1.9e-05, 5.829931, 32.282342], [0.000526, 5.829931, 40.545752], [2.913729, 2.914931, 23.98863], [2.915019, 2.914931, 32.282342], [2.915589, 2.914931, 40.547125], [2.913638, 2.915, -0.018472], [0.000603, 5.829931, 28.138652], [1.9e-05, 5.829931, 36.418973], [0.001274, 5.829931, 44.663335], [2.915715, 2.914931, 28.136832], [2.915019, 2.914931, 36.418973], [2.916499, 2.914931, 44.668935], [2.915494, 7.9e-05, 26.066933], [2.915218, 7.9e-05, 34.350658], [2.915975, 7.9e-05, 42.605744], [5.830625, 2.915079, 26.066905], [5.82982, 2.915079, 34.350658], [5.831076, 2.915079, 42.605743], [2.869559, 5.829783, 21.937436], [2.915354, 5.829783, 30.209831], [2.91482, 5.829783, 38.487289], [2.914802, 5.829783, 46.716451], [0.000407, 2.914783, 30.209833], [0.000218, 2.914783, 38.487289], [0.001587, 2.914783, 46.716404]]}}, "run_times": ["r²SCAN relaxation of a strained layer in the DFT code, 4 runs (20 atoms): 37 to 91 s each on 16 vCPUs (AMD EPYC, Intel Xeon).", "r²SCAN bands and permittivity of a strained layer in the DFT code, 2 runs (20 atoms): 83 to 98 s each on 16 vCPUs (AMD EPYC, Intel Xeon).", "r²SCAN, HSE06, dielectric-dependent hybrid and spin–orbit levels of a strained layer in the DFT code, 2 runs (20 atoms): 106 to 201 s each on 16 vCPUs (AMD EPYC, Intel Xeon).", "r²SCAN relaxation of the superlattice (120 atoms): 263 s on 16 vCPUs (AMD EPYC)."]}